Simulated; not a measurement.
{"formula": "Nb3SiC", "space_group": "Cmcm", "property": "surface energy and work function", "of": {"face": "(0 0 1)", "terminations": ["Nb, with C at 0.45 Å beneath it as cut", "NbSi, with Nb at 1.62 Å beneath it as cut"]}, "method": {"name": "r²SCAN on a slab", "program": "dft", "known_error": "In our r²SCAN tests, work functions were 0.2 eV too low on average and up to 0.7 (37 faces of 16 crystals), and five elements' mean surface energies within 21% of measurement; compounds' are untested."}, "notes": ["The surface stress is rough: in our test on one face of a metal, it went from 0.8 to 1.9 N/m with the mesh and the thickness.", "The cut breaks 28.8 Nb–Nb (3.07 to 3.24 Å), 17.3 Nb–Si (2.63 to 2.77 Å) and 5.8 Nb–C (2.15 Å) bonds per nm², for the two new faces together.", "The slab's two sides differ, so its energy and stress are their means, and any pair of numbers is in the order of the terminations.", "The slab is bare and stoichiometric. A learned potential (PET-OMat) chose its cut and starting positions, from which r²SCAN relaxed it, with its middle held. A reconstruction may have been missed, and no other thickness was tried."], "values": {"mean_surface_energy_J_per_m2": 2.6, "work_function_eV": [3.87, 3.89], "mean_tensile_surface_stress_averaged_over_directions_N_per_m": 2.8, "outer_atoms_move_out_from_slab_middle_A": [{"Nb": -0.17}, {"Nb": -0.15, "Si": 0.02}]}, "structure": {"cell": {"a": 3.336, "b": 10.416, "c": 8.289}, "sites": [["Nb", "4c", 0, 0.0565, 0.25], ["Nb", "8f", 0, 0.364, 0.0545], ["Si", "4c", 0, 0.7454, 0.25], ["C", "4a", 0, 0, 0]], "relaxed_in": "r²SCAN", "starting_structure": "a calculated one, made by putting other elements into a structure from the Materials Project or the Crystallography Open Database and relaxing it with the learned potential PET-OMat", "slab": {"atoms": 20, "thickness_A": 16.6, "surface_cell": {"a": 3.34, "b": 5.47, "gamma": 72.2}}}, "ground_state": {"method": "r²SCAN", "program": "dft", "energy_above_hull_meV_per_atom": 0, "magnetic_order": "none"}, "run_times": {"this_property": ["The learned potential PET-OMat, first guess at the structure, which DFT may not use (10 atoms): 10 s on 4 vCPUs (AMD EPYC).", "The learned potential PET-OMat, screening and relaxations of candidate slabs, 3 runs (at most 112 atoms): from 42 s (1 face) to 5.3 min (14 faces) on 16 vCPUs (AMD EPYC), summing to 6.8 min.", "r²SCAN relaxation in a fixed cell, 3 runs (cell with vacuum): from 44 s (20 atoms, 121 k-points, 5 steps) to 1.9 min (50 atoms, 25 k-points, 5 steps) on 16 vCPUs (Intel Xeon), summing to 3.4 min.", "r²SCAN single point (50 atoms, 56 k-points, cell with vacuum): 5 s on one H100 GPU.", "r²SCAN single point, 2 runs (10 atoms): 74 s (1,512 k-points) and 77 s (1,360 k-points) on 4 vCPUs (Intel Xeon Platinum 8488C).", "r²SCAN single point, 3 runs: from 42 s (20 atoms, 170 k-points, cell with vacuum) to 71 s (10 atoms, 1,638 k-points) on 16 vCPUs, summing to 3.0 min.", "Together these used 3.7 vCPU-hours and 5 s of an H100.", "These runs were for 3 cuts of its faces together."]}}